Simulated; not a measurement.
{"formula": "WMoTeSeS2", "space_group": "P3m1", "property": "Bader charges", "method": {"name": "r²SCAN+rVV10, with Bader's analysis of the density", "program": "our DFT code", "known_error": "In our tests on over 100 crystals, our DFT code's and VASP's mean charges of an element differed by 0.01 e in the median, and by about 0.3 e at most, in perchlorates, where our DFT code's match a calculation with all the electrons."}, "notes": ["Sites are numbered by element in the order of the structure's list, and are given only where an element's atoms differ by 0.05 e or more.", "A Bader charge is not an oxidation state: in a salt it's usually smaller, and in an alloy it also counts how the atoms share the space.", "Our own script averages the atoms' charges, and gives any maximum of the density on a bond between two like atoms of a non-metal or metalloid to those atoms.", "Electrons between the atoms, as in an electride, count as an atom's unless the density has a maximum there.", "The values leave out spin–orbit coupling."], "caution": "The crystal's structure or ground state is in some doubt; see the notes after the results.", "values": {"mean_charges_e": {"W": 1.06, "Mo": 1.2, "Te": -0.29, "Se": -0.52, "S": -0.73}, "charges_of_unlike_sites_e": {"W1": 1.49, "W2": 0.64, "Mo1": 1.35, "Mo2": 1.06, "S1": -0.77, "S2": -0.7, "S3": -0.69, "S4": -0.75}, "mean_basin_volumes_Å3": {"W": 14.5, "Mo": 13.4, "Te": 26.7, "Se": 23.9, "S": 22.0}}, "structure": {"cell": {"a": 3.288, "c": 26.155}, "sites": [["W", "1a", 0, 0, 0], ["W", "1b", "1/3", "2/3", 0.2579], ["Mo", "1a", 0, 0, 0.5145], ["Mo", "1b", "1/3", "2/3", 0.7569], ["Te", "1a", 0, 0, 0.1851], ["Te", "1a", 0, 0, 0.3308], ["Se", "1a", 0, 0, 0.6933], ["Se", "1a", 0, 0, 0.8204], ["S", "1b", "1/3", "2/3", 0.0583], ["S", "1b", "1/3", "2/3", 0.4564], ["S", "1b", "1/3", "2/3", 0.5726], ["S", "1b", "1/3", "2/3", 0.9417]], "relaxed_in": "r²SCAN+rVV10", "starting_structure": "a calculated one from the Alexandria database"}, "ground_state": {"method": "r²SCAN+rVV10", "program": "our DFT code", "energy_above_hull_meV_per_atom": 94, "magnetic_order": "none"}, "notes_on_the_results": {"notes": ["The remaining notes are on the crystal's structure and ground state.", "The crystal's relaxation moved far from the starting structure.", "Another structure of this formula, one from the Materials Project in space group P3m1 too but with its atoms arranged differently, lies 35 meV per atom below the crystal.", "The ground state's bands, in r²SCAN+rVV10, touch or overlap only slightly, and that functional can close a real gap.", "Spin–orbit coupling takes the ground state's density of states at the Fermi level from 0.06 to 0.08 per eV per atom."]}, "run_times": {"this_property": ["Our DFT code, r²SCAN+rVV10 single point with Bader charges (12 atoms, 450 k-points): 28 s on 16 vCPUs (AMD EPYC)."]}}